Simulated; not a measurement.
{"series": "Permittivity and gap: rutile TiO₂ with 1 In for Ti and 1 M for Ti in 16 formula units, in the lowest arrangement found, stress-free", "what_changes": "M", "about": "These values are gathered from the members' own records, and the series may have further members that aren't given here. A pair of members is compared in the methods that have both. The methods disagree on it if two put it in opposite orders, each by more than any stated margin, and it's otherwise too close to tell if one is within that margin. Signs are counted likewise. A percentage is null where the mean size is within the margin. Agreement between methods doesn't show that they're right.", "quantities": [{"quantity": "1000 over the mean static permittivity", "methods_and_checks": ["DFT in VASP at 0 K, in small ordered cells, from structures that the learned potential PET-MAD proposed. Each functional has its own relaxations. A ferroelectric cell's permittivity is that of one frozen domain. So a dopant or strain that makes it more polar can lower it here, and yet raise it at room temperature, by bringing the Curie point nearer. No such permittivity has a check against measurements. Of the checks against measurements that bear on such cells, r²SCAN+rVV10 passed 1 and missed 3, as the members' records say. It missed the check of changes with doping and alloying. A doped cell is one arrangement in one shape of cell, either of which can decide the sign of a change. Undoped rutile TiO₂ is much too soft here. Its permittivity in r²SCAN+rVV10 is about 270 along a and 440 along c, against a measured 90 and 167 at room temperature, and 115 and 251 at 4 K (Samara and Peercy). So it probably turns polar too readily with strain or dopants. In PBEsol even the stress-free crystal distorts, by its vibration at (½, ½, ¼), which the real one doesn't."], "agreement": {"margin": 0.3, "all methods": {"on_each_pair's_order": {"agree": 4, "disagree": 2}}}}, {"quantity": "the permittivity between fields of ±1 MV/cm along the most polarisable axis", "methods_and_checks": ["DFT in VASP at 0 K, in small ordered cells, from structures that the learned potential PET-MAD proposed. Each functional has its own relaxations. Of the checks against measurements that bear on such cells, r²SCAN+rVV10 passed none and missed 1, as the members' records say. A doped cell is one arrangement in one shape of cell, either of which can decide the sign of a change."], "agreement": {"margin": 6.1, "all methods": {"on_each_pair's_order": {"agree": 5, "disagree": 0, "too_close_to_tell": 1}}}}, {"quantity": "the gap, in eV", "methods_and_checks": ["DFT in VASP at 0 K, in small ordered cells, from structures that the learned potential PET-MAD proposed. Each functional has its own relaxations, but for the hybrids and any G₀W₀, which are on the r²SCAN+rVV10 structures. Of the checks against measurements that bear on such cells, HSE06 passed 1 and missed none, as the members' records say. A doped cell is one arrangement in one shape of cell, either of which can decide the sign of a change."], "agreement": {"margin": 0.02, "all methods": {"on_each_pair's_order": {"agree": 3, "disagree": 1, "too_close_to_tell": 2}}, "HSE06 against r²SCAN+rVV10": {"on_each_pair's_order": {"agree": 5, "disagree": 0, "too_close_to_tell": 1}, "mean_difference": 1.17, "mean_absolute_difference_as_percent_of_the_mean_size": 54.7}, "dielectric-dependent hybrid against r²SCAN+rVV10": {"on_each_pair's_order": {"agree": 3, "disagree": 0, "too_close_to_tell": 3}, "mean_difference": 0.877, "mean_absolute_difference_as_percent_of_the_mean_size": 41.0}}}]}